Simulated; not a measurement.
{"formula": "AgSc(SO4)2", "space_group": "C2/m", "property": "Seebeck coefficient against doping and temperature", "of": {"carriers": "electrons"}, "method": {"name": "Boltzmann equation at a constant relaxation time, on r²SCAN's bands with spin–orbit coupling", "program": "The DFT code and BoltzTraP2 26.3.1", "known_error": "In our only tests with gaps over 1 eV in r²SCAN, on three oxides and TiCoSb, whose gaps reach 2.2 eV, it fell short of all 14 measured coefficients, typically by a third."}, "notes": ["BoltzTraP2 interpolated the bands from 195 k-points that symmetry leaves distinct, and misses further points near the edges by about 1 meV.", "Each mass is that of one parabolic band with as many electrons and the same conductivity or Seebeck coefficient.", "While one sign of carrier conducts, the coefficient depends on how the relaxation time changes with energy, and not on its length. The second set of values has scattering in proportion to the density of states, which in doped crystals missed measurements by more, nearly always falling short, and sometimes had the wrong sign.", "Doping only moves the Fermi level in the static crystal's bands, which is crude at 10²¹ per cm³. Phonon drag and polarons are left out, and whether the crystal can be so doped or so heated isn't calculated.", "The remaining notes are on the crystal's structure and ground state.", "r²SCAN puts Cu's and Ag's filled d levels too high, so such a compound's gap is typically 0.8 to 1.5 eV too narrow, and can close."], "caution": "Some of these results are doubtful; see the notes after them.", "structure": {"cell": {"a": 8.398, "b": 5.345, "c": 7.347, "beta": 92.75}, "sites": [["Ag", "2a", 0, 0, 0], ["Sc", "2c", 0, 0, 0.5], ["S", "4i", 0.3458, 0, 0.2738], ["O", "4i", 0.2309, 0, 0.4206], ["O", "4i", 0.2692, 0, 0.0933], ["O", "8j", 0.0507, 0.2745, 0.7004]], "relaxed_in": "r²SCAN", "starting_structure": "a calculated one from the Alexandria database"}, "values": {"net_doping_per_cm3": [1e+18, 1e+19, 1e+20, 1e+21], "seebeck_coefficient_microvolt_per_K": {"300 K": [-669, -471, -278, -113], "600 K": [-752, -554, -356, -165], "900 K": [-792, -594, -395, -199]}, "seebeck_coefficient_with_scattering_by_density_of_states_microvolt_per_K": {"300 K": [-599, -402, -211, -64], "600 K": [-700, -502, -306, -125], "900 K": [-751, -553, -355, -163]}, "seebeck_coefficient_by_axis_microvolt_per_K": {"best conducting": {"300 K": [-680, -482, -289, -124], "600 K": [-762, -563, -366, -172], "900 K": [-796, -598, -399, -201]}, "second": {"300 K": [-642, -444, -248, -62], "600 K": [-715, -516, -319, -130], "900 K": [-775, -577, -380, -192]}, "third": {"300 K": [-607, -409, -215, -53], "600 K": [-684, -486, -288, -94], "900 K": [-732, -533, -335, -140]}}, "conductivity_over_relaxation_time_1e18_per_ohm_m_s": {"300 K": [0.0086, 0.086, 0.84, 7.0], "600 K": [0.0063, 0.063, 0.63, 5.5], "900 K": [0.0048, 0.048, 0.47, 4.3]}, "conductivity_over_relaxation_time_by_axis_1e18_per_ohm_m_s": {"best conducting": {"300 K": [0.019, 0.19, 1.9, 17], "600 K": [0.016, 0.16, 1.6, 14], "900 K": [0.012, 0.12, 1.2, 11]}, "second": {"300 K": [0.0051, 0.05, 0.48, 3.1], "600 K": [0.0028, 0.028, 0.27, 2.0], "900 K": [0.0018, 0.018, 0.18, 1.5]}, "third": {"300 K": [0.0013, 0.013, 0.12, 0.57], "600 K": [0.00057, 0.0057, 0.054, 0.36], "900 K": [0.00032, 0.0031, 0.031, 0.23]}}, "fermi_level_above_the_conduction_band_bottom_eV": {"300 K": [-0.14, -0.08, -0.01, 0.07], "600 K": [-0.34, -0.22, -0.1, 0.04], "900 K": [-0.56, -0.38, -0.2, -0.01]}, "conductivity_mass_in_electron_masses": {"300 K": [3.3, 3.3, 3.4, 4.0], "600 K": [4.4, 4.4, 4.5, 5.1], "900 K": [5.9, 5.9, 6.0, 6.6]}, "seebeck_mass_in_electron_masses": {"300 K": [3.9, 3.9, 3.9, 4.2], "600 K": [3.7, 3.7, 3.7, 3.5], "900 K": [3.4, 3.4, 3.3, 3.2]}, "highest_power_factor_over_relaxation_time_1e10_W_per_m_K2_s": {"300 K": 9.3, "600 K": 15, "900 K": 17}, "doping_at_that_power_factor_per_cm3": {"300 K": 6e+20, "600 K": 8e+20, "900 K": 1e+21}, "seebeck_coefficient_at_that_power_factor_microvolt_per_K": {"300 K": -148, "600 K": -180, "900 K": -199}, "gap_of_these_bands_eV": 3.58}, "ground_state": {"method": "r²SCAN", "program": "dft", "energy_above_hull_meV_per_atom": 15, "magnetic_order": "none"}, "notes_on_the_results": {"notes": ["The bands have a gap of 3.58 eV, against a gap of 3.62 eV without spin–orbit coupling.", "Within 0.3 eV of their bottom, the conduction bands have minima at the zone-boundary point k = (1, 0, −0.5) (one valley) and at the zone-boundary point k = (1, 0, −0.5) (one valley, 0.24 eV higher). Here k is in the reciprocal axes of the conventional cell. Valleys with a barrier of under 15 meV between them count as one.", "The values without an axis are for grains of all orientations side by side. In so low a symmetry the axes are the conductivity's principal ones, which are found anew at each doping and temperature. It can conduct under 5% as well along the third as it does at best, so the coefficient there is of little use.", "The highest power factor is sought among the dopings of 10¹⁷ to 10²¹ per cm³ that give the coefficient the carriers' own sign, and leave the Fermi level within 0.5 eV of the gap. At 900 K it is still rising at one of those limits."]}, "run_times": {"this_property": ["r²SCAN+SOC single point with band energies, 2 runs (12 atoms, 63 k-points): 16 s (bands at 72 k-points) and 24 s (bands at 159 k-points) on 16 vCPUs (AMD EPYC).", "BoltzTraP2, band interpolation and Boltzmann transport (12 atoms, 8 bands, 195 irreducible k-points): 6 s on 4 vCPUs (Intel Xeon).", "BoltzTraP2, band interpolation and search for valleys (12 atoms, 8 bands, 195 irreducible k-points): 2 s on 4 vCPUs (Intel Xeon).", "Together these used 11 vCPU-minutes."]}}